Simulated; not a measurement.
{"title": "A matched pair for the selective deposition of HfO₂: HfCp(NMe₂)₃, with no inhibitor, on Cu(111) and on AlN", "precursor": "HfCp(NMe₂)₃ [(cyclopentadienyl)tris(dimethylamido)hafnium]", "series": ["Selective deposition: each precursor, with no inhibitor, on two surfaces. The first is bare Cu(111), and the second is AlN(0001), with NH₂ on three in four of the top Al atoms and NH₃ on the rest", "Selective deposition: HfCp(NMe₂)₃ [(cyclopentadienyl)tris(dimethylamido)hafnium], with no inhibitor, on two surfaces. The first is bare Cu(111), and the second is each member in turn"], "method": "Plane-wave PAW DFT, on periodic slabs. Learned potentials quenched any glass and proposed the poses and paths, and r²SCAN+rVV10 refined the lowest, so it gives the structures, bond lengths and charges. The other functionals' energies are single points on those structures, with hybrids only where the slab has a gap. A lower pose or path may exist, and only a few sorts of first reaction were searched.", "known_errors": "Such calculations failed our test of whether they predict a measured selectivity. A kinetic rule, which we fixed beforehand, turned their energies into a call of growth on one surface, on the other, or with no selectivity. It was right for 22 of 50 published cases (44%), where always saying “no selectivity” is right for 25. Of the 25 selective cases it got 6 and had 3 backwards, and it called 9 of the other 25 selective. Where all the functionals agreed it was right for 19 of 38. On 24 further cases it got 11, as does that same guess. This tests the slabs, the energies and that rule together, and says nothing of any one energy's accuracy. The simpler comparisons of rates that are given here weren't tested themselves, and neither they nor the methods' agreement should be read as a forecast of whether or where a film grows. Each surface is one small, ideal patch, which is taken to stay as it is. A rate is that of the most reactive site that was found, however scarce, so a face with few such sites can seem as reactive as one with many. Steps, grain boundaries, dirt, later reactions, the precursor's decomposition in the gas and the growth of nuclei are left out, so a ratio of first steps' rates isn't a film's selectivity. This method's transition states missed our check against measurements: r²SCAN+rVV10 put 18 of 19, mostly of small molecules on silicon and metals, lower against the gas than experiments do, and was off by 0.38 eV on average (76% of their mean size, or 3.7 decades in a rate at 250 °C), and rev-vdW-DF2 by 0.30 eV (59%). A second check judged r²SCAN+rVV10's mean errors by pass marks that we fixed beforehand. Its measurements are mostly of small molecules, and its desorptions mostly of weakly bound ones, near 200 K. The 55 free-energy barriers to desorption from metals were 22% off, mostly too high, which passes, but is no better than guessing one value for all (rev-vdW-DF2 was 30% off, mostly too low, and misses). Without Au and Ag r²SCAN+rVV10's error is 32%, which would miss. The 31 on bare oxides and graphite were 18% off, which passes (rev-vdW-DF2 was 29% off, and misses). The 20 prefactors of desorption were 1.5 decades off, mostly too high, which only just passes, but is no better than guessing one value for all. The 16 free-energy barriers to a first reaction on metals were 26% off, mostly too low, which misses (rev-vdW-DF2 was 26% off, mostly too low, and misses). The 14 free-energy barriers to a layer's decomposition on metals were 51% off, mostly too high, which misses, and is no better than guessing one value for all (rev-vdW-DF2 was 50% off, and misses). The worst was four times too high, in a perfect layer that left its fragments no free site, and 3 more layers gave no value. The 10 chances that a precursor reacts at a collision were 4.2 decades off, too high in 8, which misses, and is no better than guessing one value for all (rev-vdW-DF2 was 4.0 decades off, too high in 8, and misses). About half of those references are our estimates from the dose that saturates a face, whereas the calculation is for its best site. The 12 chances that H₂ or CH₄ reacts at a collision with a metal were 1.6 decades off, too high in 12, which passes (rev-vdW-DF2 was 1.0 decades off, too high in 10, and passes). The 43 full layers' densities were 27% off, which misses. On metals the outcome was right for 42 of 43 molecules that react on heating, and 18 of 27 that leave whole, which misses. Another 5 of its slowest cases hadn't ended. No rate was checked for a precursor of Mo, Ru or Hf, on a native oxide, or for any precursor on a layer.", "definitions": "Energies are electronic ones, in eV, with no zero-point term. A binding energy, a top and a reaction energy count from the surface and the molecule apart, and are negative where they lie lower. A reaction's top is its highest saddle, or what stands in for one, and its products may lie higher still. Its barrier is that top above the whole molecule's bound state, as it's given. No barrier was searched between that state and the gas or a path's start, so the desorption barrier is taken as the binding's size. A reaction's values are those of the site where its path was followed, and its product may lie lower at another. A table of the fastest reaction's rates takes each method's own fastest at each temperature. A star marks what is bound to the surface, and ·H a molecule or ligand that has taken up a hydrogen.", "rates": {"about": "Rates are by transition-state theory, from each named method's energies on r²SCAN+rVV10's structures, with a value for each temperature. The spread is the range of the methods' logarithms. rev-vdW-DF2 and optB88-vdW are close kin, so their agreement shows little. Gases are ideal, with their translation, rigid rotation, symmetry number and spin. Calculated vibrations are r²SCAN+rVV10's harmonic ones, of the whole molecule and of the surface's light atoms that it engages. A small imaginary one counts as real, and any under 50 cm⁻¹ is raised to that. Estimated vibrations come from a rule of ours, which turns a gas's rigid motions into soft vibrations and is fitted to calculated ones, so their prefactors are only typical ones. On 919 calculated states, most of them outside that fit, it misses the free energy's thermal part by 12% on average (about 13-fold in a rate at 280 °C), and by far more with bulky ligands, so it's shifted to match a like calculated state where there is one. Every site is taken to cover 0.2 nm², to match the calculated one, to ignore its neighbours and to trap each molecule that strikes it while it's empty. Desorption follows from that by detailed balance. “At once” marks a constant over kT/h, about 10¹³ s⁻¹, where this theory fails and no spread is given. A reaction's rate is how fast an unreacted site is converted for good, if that were its only reaction. A product can fall back until its by-product leaves, or until a further step uses it up, which is assumed to take a second. Only the time that a site spends unreacted is counted, so a rate can exceed that step's. An H atom that splits off an arriving molecule on a metal is assumed not to return. The rate includes the wait for a molecule, so it can't exceed the collisions, and methods that all reach that limit may still differ on the barrier. Tunnelling, other conformers and a weakly bound molecule's free gliding are left out, so the spread isn't the whole error. These are single steps on an ideal face, and not rates of growth.", "celsius": [150, 250, 350], "pressures_Pa": {"precursor": 10}}, "surfaces": {"Cu(111)": {"is": "bare Cu(111)", "work_function_eV": {"r²SCAN+rVV10": 4.93}}, "AlN": {"is": "AlN(0001), with NH₂ on three in four of the top Al atoms and NH₃ on the rest", "note": "The slab is undoped, so the field of the crystal's spontaneous polarisation isn't screened by carriers. Its lowest empty level lies at its back, which narrows its gap and can take an adsorbate's electron.", "slab's_band_edges_from_the_vacuum_eV": {"r²SCAN+rVV10": {"highest_filled": -5.23, "lowest_empty": -2.35}, "HSE06-D3(BJ)": {"highest_filled": -5.87, "lowest_empty": -2.41}}}}, "precursor_on_the_clean_surfaces": {"Cu(111)": {"cell": "0.88 nm², 64 atoms before the gas, 4×4 k-points and 510 eV", "doubts": ["Some of these results are doubtful; see the notes after them."], "whole_molecule": {"held_by": "3 bonds between its N and the face's Cu and 3 bonds between its Hf and the face's Cu", "shortest_distances_Å": {"its N to the face's Cu": 2.24, "its Hf to the face's Cu": 3.09}, "its_most_stretched_bond": "Hf–N, by 4%", "bader_charge_of_the_bound_molecule_e": 0.0, "binding_energy_eV": {"r²SCAN+rVV10": -1.37, "rev-vdW-DF2": -0.8, "optB88-vdW": -1.01, "spread": "0.57 eV (42%)"}, "vibrations": "calculated", "desorption": {"log10_prefactor_per_second_at_250_C": 21.4, "log10_rate_constant_per_second": {"r²SCAN+rVV10": [5.9, 8.9, 10.8], "rev-vdW-DF2": [12.6, "at once", "at once"], "optB88-vdW": [10.1, 12.3, "at once"], "spread": [6.7, null, null]}}}, "fastest_reaction_by_r²SCAN+rVV10_at_250_C": {"equation": "HfCp(NMe₂)₃ → C₁₁H₂₂HfN₃* + H*, by C–H scission", "doubts": ["Some of these results are doubtful; see the notes after them."], "sort": "scission of one of its C–H bonds", "lengths_at_its_top_Å": {"C–H, parting": 1.83}, "bader_charge_of_the_gas's_atoms_at_its_end_e": 0.03, "reaction_energy_eV": {"r²SCAN+rVV10": -0.87, "rev-vdW-DF2": -0.5, "optB88-vdW": -0.7, "spread": "0.37 eV (43%)"}, "vibrations": "calculated", "log10_prefactor_per_second_at_250_C": 15.0, "notes_on_the_results": {"doubts": ["By r²SCAN+rVV10 at 250 °C its H could return within a second, so its rate holds only if that H is carried off."]}}, "other_reactions": [{"equation": "HfCp(NMe₂)₃ → Hf(C₅H₅)(NMe₂)₂* + NMe₂*", "doubts": ["Some of these results are doubtful; see the notes after them."], "r²SCAN+rVV10": {"reaction_energy_eV": -1.3}, "notes_on_the_results": {"doubts": ["At 250 °C its product mostly falls back.", "On its path the molecule comes near its periodic image, so the values include that contact."]}}, {"equation": "HfCp(NMe₂)₃ → Hf(NMe₂)₃* + C₅H₅*", "doubts": ["Some of these results are doubtful; see the notes after them."], "r²SCAN+rVV10": {"reaction_energy_eV": -1.75}, "notes_on_the_results": {"doubts": ["Another proposed path, which might be lower, came to nothing in DFT.", "On its path the molecule comes near its periodic image, so the values include that contact.", "Its reaction energy is that of a lower form of the product, to which no way was calculated."]}}], "notes_on_the_results": {"doubts": ["The bound molecule comes within 2.3 Å of its periodic image, so its energy includes that contact."]}}, "AlN": {"cell": "1.00 nm², 144 atoms before the gas, 1×1 k-points and 510 eV", "whole_molecule": {"held_by": "no bond or hydrogen bond, going by distances", "shortest_distances_Å": {"its H to the face's H": 2.15}, "bader_charge_of_the_bound_molecule_e": -0.01, "binding_energy_eV": {"r²SCAN+rVV10": -0.79, "rev-vdW-DF2": -0.67, "optB88-vdW": -1.0, "HSE06-D3(BJ)": -0.83, "ωB97M-V": -0.91, "spread": "0.33 eV (42%)"}, "vibrations": "calculated", "desorption": {"log10_prefactor_per_second_at_250_C": 19.1, "log10_rate_constant_per_second": {"r²SCAN+rVV10": [11.0, 12.6, "at once"], "rev-vdW-DF2": [12.5, "at once", "at once"], "optB88-vdW": [8.6, 10.6, 12.0], "HSE06-D3(BJ)": [10.5, 12.2, "at once"], "ωB97M-V": [9.6, 11.4, 12.7], "spread": [3.9, null, null]}}}, "fastest_reaction_by_r²SCAN+rVV10_at_250_C": {"equation": "N–H* + HfCp(NMe₂)₃ → N–Hf(C₅H₅)(NMe₂)₂* + HNMe₂", "sort": "exchange of its NMe₂ with the face's N–H", "lengths_at_its_top_Å": {"N–H, parting": 1.21, "H–N, forming": 1.42, "Hf–N, forming": 2.5}, "reaction_energy_with_the_by_product_in_the_gas_eV": {"r²SCAN+rVV10": -0.01, "rev-vdW-DF2": 0.22, "optB88-vdW": -0.08, "HSE06-D3(BJ)": -0.21, "spread": "0.43 eV"}, "vibrations": "calculated", "log10_prefactor_per_second_at_250_C": 11.0}, "other_reactions": [{"equation": "N–H* + HfCp(NMe₂)₃ → N–Hf(NMe₂)₃* + CpH", "doubts": ["Some of these results are doubtful; see the notes after them."], "r²SCAN+rVV10": {"reaction_energy_with_the_by_product_in_the_gas_eV": 0.68, "the_same_with_the_product_settled_to_a_lower_form_which_the_rates_do_not_use_eV": -0.41}, "notes_on_the_results": {"doubts": ["Another proposed path, which might be lower, came to nothing in DFT.", "Bonds other than its own changed too, and the energies include that.", "A path with a saddle 2.12 eV lower was passed over, for its poorer product or its other stages."]}}]}}, "comparison": {"about": "These are calculated steps on ideal slabs, and no forecast of whether or where a film grows, even where the methods agree. A rule that we built on such steps called 22 of 50 published cases of selective deposition rightly (44%), where always saying “no selectivity” gets 25. What follows comes from the same states as the rates above. The precursor's uptake is how often an empty site gains it for at least a second. Where the bound molecule stays that long, every collision is assumed to count, less any that a calculated saddle before that state turns back. Otherwise it's the collisions times the chance of its likeliest reaction that leaves its central atom there. It has a range where a product can fall back or carry that atom off, or where the whole molecule, if it ignored its neighbours, would fill most sites but leaves within a second, as the further step that uses that state up takes a second or no time. Where r²SCAN+rVV10 has a by-product leave within that second, its calculated exit is the further step, and gives no range.", "log10_of_the_precursor's_uptake_on_Cu(111)_over_that_on_AlN": {"rev-vdW-DF2": [24.7, 20.3, 17.4], "optB88-vdW": [22.3, 16.2]}, "at_250_C": "By r²SCAN+rVV10, on Cu(111) the precursor is taken up by reacting (HfCp(NMe₂)₃ → C₁₁H₂₂HfN₃* + H*, by C–H scission), at about 10^4 s⁻¹. On Cu(111) that holds only if the H that it loses doesn't return, which is unlikely unless it reacts further, as the step is uphill in free energy even with that H gone as H₂. On AlN the precursor is taken up by reacting (N–H* + HfCp(NMe₂)₃ → N–Hf(C₅H₅)(NMe₂)₂* + HNMe₂), at under 10^-10 s⁻¹. Its calculated uptake is at least tenfold faster on Cu(111) by all 3 methods."}, "run_times": {"about": "Measured hours of all the calculations that this pair draws on, most of which other records share. A card is a GPU.", "programs": ["dft", "dft", "PET-MAD-S 1.6.0", "dft-python", "simple-dftd3 1.7"], "r²SCAN+rVV10": {"core_hours": 972.09}, "rev-vdW-DF2": {"core_hours": 48.62}, "optB88-vdW": {"core_hours": 42.14}, "HSE06-D3(BJ)": {"core_hours": 4.58, "card_hours": 0.03}, "ωB97M-V": {"core_hours": 30.18, "card_hours": 0.02}, "searches, and other runs": {"core_hours": 274.58, "card_hours": 0.1}}}